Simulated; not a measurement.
{"formula": "Sc2V2O7", "space_group": "Fd-3m", "property": "band gap", "method": {"name": "HSE06, without phonons or spin–orbit coupling", "program": "dft", "known_error": "In our tests on seven magnetic oxides of Ti or V, HSE06's gap was 0.9 to 2.2 eV wider than the measured one."}, "notes": ["The least direct gap is taken within one spin.", "HSE06 can hold up moments and open a false gap in a compound that is really a metal, as many with one d electron or a mixed valence are.", "The remaining notes are on the crystal's structure and ground state.", "r²SCAN+U can choose the wrong magnetic order, or give one to a crystal that really has none.", "A U can give moments to a compound with one d electron that really has none, as it does the metal SrVO₃, and VO₂, whose ions really pair."], "caution": "The crystal's structure or ground state is in some doubt; see the notes after the results.", "structure": {"origin_choice": 2, "cell": {"a": 9.694}, "sites": [["Sc", "16c", 0, 0, 0], ["V", "16d", 0.5, 0.5, 0.5], ["O", "8a", 0.125, 0.125, 0.125], ["O", "48f", 0.4128, 0.125, 0.125]], "relaxed_in": "r²SCAN+U (U = 1 eV on V)", "starting_structure": "a calculated one from the Alexandria database"}, "values": {"band_gap_eV": 2.16, "gap_type": "indirect", "valence_top_at": "X", "conduction_bottom_at": "Γ", "least_direct_gap_eV": 2.69, "least_direct_gap_at": "Γ", "sizes_of_the_largest_moments_within_atomic_spheres_μB": {"V": 0.81}}, "ground_state": {"method": "r²SCAN+U", "program": "dft", "energy_above_hull_meV_per_atom": 56, "band_gap_eV": 0.62, "magnetic_order": "ferromagnetic"}, "notes_on_the_results": {"notes": ["Both edges belong to the majority spin.", "The remaining notes are on the crystal's structure and ground state.", "Another structure of this formula, one from the Materials Project in space group C2/m, lies 38 meV per atom below the crystal.", "The gap depends on the magnetic order: on the k-points of the final runs in r²SCAN+U, an order with opposed spins at +5.1 meV per V has a gap about 0.4 eV wider than the given order's."]}, "run_times": {"this_property": ["HSE06 single point with band energies (22 atoms, 3×3×3 k-mesh, bands at 3 k-points, spin-polarised): 37 s on 16 vCPUs (AMD EPYC)."]}}